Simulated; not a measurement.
{"subject": "Segregation of P in place of W to the (114)[1-10] symmetric tilt boundary of WSi2 (C11b)", "series": ["Guests in place of W at the (114)[1-10] symmetric tilt boundary of WSi2 (C11b), in which the guest changes", "P in place of W at the grain boundaries of WSi2 (C11b), in which the boundary changes"], "method": "Plane-wave PAW r²SCAN, at a cutoff of 330 eV, with no spin–orbit coupling, zero-point energy or entropy. The periodic cell has 144 sites and one guest for every 0.82 nm² of the boundary, 9.1 Å from its images. Its size is fixed, and its second boundary, whose atoms are held, is 12.0 Å away. The learned potential PET-MAD proposed forms at the boundary from 37 starts. r²SCAN relaxed 5 of those forms, mostly the likeliest to be lowest. The perfect crystal, in a cell of 81 sites, was searched likewise. Throughout, the perfect crystal included, the guest replaces one W atom. It may prefer another sort of site, which isn't compared here. A guest beside a vacancy wasn't tried, and a large one may lie lower there. Relaxations ran to 0.015 eV/Å, looser than the program's default, on 4 k-points with a Gaussian smearing of 0.25 eV. Each energy is a single point on 29 k-points, at a smearing of 0.15 eV, with a search for lower electronic states, extrapolated to no smearing. In those the program solves a few k-points and interpolates to the rest, which isn't its default, and the search's trials take a coarser mesh. The other cells' meshes are about as dense. The other methods are such single points on r²SCAN's lowest structures, scaled to their own volume of WSi2: PBEsol (330 eV, lengths × 0.9988) and RPBE (330 eV, lengths × 1.011). Neighbours are an element's atoms up to 1.25 times as far as its nearest. A segregation energy is a form's energy less that of the guest's lowest form in the perfect crystal, so a negative one means that the boundary binds it. The perfect crystal's lowest form was also relaxed in r²SCAN in a cell of 432 sites. That changes its lowest energy by -0.07 eV in r²SCAN, -0.03 eV in PBEsol and -0.03 eV in RPBE, and the segregation energies count from there. Whether the guest would dissolve or precipitate isn't tested.", "known_errors": "In our tests on 6 cases in conducting compounds, twice the area moved the lowest segregation energy by 0.03 eV on average (3% of the mean size, and at most 0.05 eV), and the change in the work of separation by 0.02 eV on average (2% of the mean size, and at most 0.03 eV). Harder searches on other potentials found a form over 0.05 eV lower, in the bulk or at the boundary, in 1 of 20 random cases, and on the faces in 1 of 20. The wider cells were of NiAl, RuAl and TiN, the searches were in those, ZrN and TaN, and neither had a silicide or an antisite. In MoSi2 and WSi2 a defect's energy can converge slowly with the cell's size. So a weak binding's sign may differ at a lower coverage. ", "lab_check": "Too few measurements could be compared to pass or fail our segregation energies in conducting compounds. Against the only one, a loosely measured free energy in NiAl, r²SCAN bound the guest too strongly, by 438% of the measured size.", "clean_boundary": {"method": "r²SCAN", "crystal": "C11b", "disorientation_deg": 81.48, "energy_J_m2": 2.038, "excess_volume_A": 0.17, "work_of_separation_J_m2": 3.56, "roomiest_hole_radius_A": 2.04, "roomiest_hole_radius_in_the_bulk_A": 1.74, "repeat_in_coincidence_cells": 1, "found_by": "A search of 1,028 trials on interatomic potentials, ranked by the learned PET-MAD, varied the grains' slide, the boundary's number of atoms and its repeat, at the crystal's composition. r²SCAN relaxed the lowest candidates, and this is the lowest of those that ended soundly, or the simplest that ties with it. Another form lies within 3% of its energy."}, "in_the_perfect_crystal": [{"form": "in place of W", "r²SCAN": {"site_without_the_guest": {"neighbours": "10 Si at a mean 2.61 Å and 4 W at a mean 3.21 Å", "Voronoi_volume_A3": 13.4}, "guest_off_that_site_A": 0.71, "guest_to_neighbours_A": {"Si": [2.26, 2.26, 2.3, 2.66, 2.66], "W": [2.71, 3.34, 3.34]}, "guest_Voronoi_volume_A3": 13.7, "largest_move_of_the_host_A": 0.16, "guest_Bader_charge_e": -1.43}}], "at_the_boundary": [{"form": "in place of W, 0.7 Å from the plane", "such_places_per_nm2": 3.68, "r²SCAN": {"site_without_the_guest": {"neighbours": "8 Si at a mean 2.55 Å and 5 W at a mean 3.31 Å", "Voronoi_volume_A3": 14.1}, "guest_off_that_site_A": 0.85, "guest_to_neighbours_A": {"Si": [2.22, 2.34, 2.36, 2.59, 2.74], "W": [2.6, 2.69]}, "guest_Voronoi_volume_A3": 14.0, "largest_move_of_the_host_A": 0.45, "guest_Bader_charge_e": -1.28, "segregation_energy_eV": -2.47}}, {"form": "in place of W, 1.1 Å from the plane (the roomiest site)", "such_places_per_nm2": 3.68, "r²SCAN": {"site_without_the_guest": {"neighbours": "9 Si at a mean 2.61 Å and 5 W at a mean 3.23 Å", "Voronoi_volume_A3": 14.2}, "guest_off_that_site_A": 1.09, "guest_to_neighbours_A": {"Si": [2.26, 2.33, 2.52, 2.56], "W": [2.45, 2.52]}, "guest_Voronoi_volume_A3": 14.3, "largest_move_of_the_host_A": 0.39, "guest_Bader_charge_e": -1.12, "segregation_energy_eV": -2.43}}, {"form": "in place of W, on the plane", "such_places_per_nm2": 3.68, "r²SCAN": {"site_without_the_guest": {"neighbours": "10 Si at a mean 2.64 Å and 4 W at a mean 3.33 Å", "Voronoi_volume_A3": 14.2}, "guest_off_that_site_A": 1.15, "guest_to_neighbours_A": {"Si": [2.34, 2.42, 2.51, 2.53, 2.76], "W": [2.58, 2.59, 2.91]}, "guest_Voronoi_volume_A3": 14.8, "largest_move_of_the_host_A": 0.33, "guest_Bader_charge_e": -0.89, "segregation_energy_eV": -2.17}}, {"form": "in place of W, 2.1 Å from the plane", "such_places_per_nm2": 3.68, "r²SCAN": {"site_without_the_guest": {"neighbours": "10 Si at a mean 2.64 Å and 4 W at a mean 3.21 Å", "Voronoi_volume_A3": 13.9}, "guest_off_that_site_A": 0.83, "guest_to_neighbours_A": {"Si": [2.21, 2.37, 2.51, 2.65], "W": [2.61, 2.74]}, "guest_Voronoi_volume_A3": 14.9, "largest_move_of_the_host_A": 0.47, "guest_Bader_charge_e": -1.19, "segregation_energy_eV": -2.01}}, {"form": "in place of W, 3.3 Å from the plane (the tightest site)", "such_places_per_nm2": 3.68, "r²SCAN": {"site_without_the_guest": {"neighbours": "10 Si at a mean 2.62 Å and 4 W at a mean 3.21 Å", "Voronoi_volume_A3": 13.5}, "guest_off_that_site_A": 0.76, "guest_to_neighbours_A": {"Si": [2.25, 2.34, 2.45, 2.64], "W": [2.65, 2.68]}, "guest_Voronoi_volume_A3": 14.0, "largest_move_of_the_host_A": 0.37, "guest_Bader_charge_e": -1.1, "segregation_energy_eV": -0.83}}], "lowest_form": {"segregation_energy_eV": {"r²SCAN": -2.47, "PBEsol": -2.24, "RPBE": -2.07}, "agreement": "The methods agree on the sign. In r²SCAN, PBEsol and RPBE the boundary binds the guest. They span 0.40 eV, or 16% of the largest."}, "cohesion": {"method": "The cell is parted at the weakest cut that was found for the clean boundary (others may be as weak) by 13 Å of vacuum, with a dipole correction, and relaxed. The change in the work of separation is the guest's energy on the faces less that in its lowest form at the boundary (Rice and Wang's measure), so a positive one strengthens it and a negative one embrittles it. This is ideal brittle parting, with no plasticity, and it matters only as far as the guest gathers there. r²SCAN relaxed 4 of the potential's forms on the faces.", "lab_check": "Too few measurements could be compared to pass or fail our changes to cohesion in conducting compounds. r²SCAN had the right sign for 0 of 2 guests that mechanical tests find to strengthen NiAl's boundaries, or for 2 of 2 with the guest left where the cut finds it. No other compound was checked.", "with_the_guest_in_its_lowest_form_on_or_just_under_either_face": {"form": "in the outermost plane of a face that ends in Si, with one W site left empty on the other face", "r²SCAN": {"site_without_the_guest": {"neighbours": "7 Si at a mean 2.56 Å and 2 W at a mean 3.10 Å"}, "guest_to_neighbours_A": {"Si": [2.18, 2.27], "W": [2.57, 2.84]}, "largest_move_of_the_host_A": 0.29, "guest_Bader_charge_e": -1.18, "change_in_work_function_eV": 0.01, "segregation_energy_eV": -5.17}, "change_in_work_of_separation_eV_per_guest": {"r²SCAN": -2.7, "PBEsol": -2.41, "RPBE": -2.45}, "at_this_coverage": {"r²SCAN": {"J_m2": -0.53, "percent_of_the_clean_work": -14.9}}, "agreement": "The methods agree on the sign. In r²SCAN, PBEsol and RPBE it lowers the work of separation of the boundary. They span 0.29 eV, or 11% of the largest."}, "with_the_guest_left_where_that_cut_finds_it": "the same form"}, "structure": {"about": "The lowest form at the boundary, relaxed in r²SCAN, in Å, from the guest outwards. The boundary is normal to z.", "cell": [[6.813, -5.988, 0.0], [6.813, 5.988, 0.0], [0.0, 0.0, 24.01]], "atoms": "P 0.00 0.00 0.00; Si 0.75 -0.36 2.05; Si 1.64 1.15 -1.21; Si -1.91 -1.16 0.75; Si -1.22 2.28 0.05; W 1.36 -1.39 -1.73; W 0.90 2.15 1.35; Si -0.90 -2.41 -0.93; Si -0.87 -0.62 -2.78; Si 2.60 -1.39 0.99; Si -0.88 2.01 -2.31; W -1.48 0.47 2.94; Si 1.14 -3.24 0.11; Si -3.10 1.06 -1.20; W 3.83 0.27 -0.33; W -3.11 -1.45 -1.77; Si 0.86 -3.00 2.47; Si 1.43 0.27 -3.74; Si 1.43 3.73 -0.83; Si -1.40 2.99 2.40; W -1.25 -3.71 1.29; Si 0.78 1.32 3.87; Si -1.44 -2.08 3.32; W 3.01 0.46 2.87; Si -3.83 -0.32 1.83; Si 3.39 2.70 0.11; W -3.53 2.18 1.34; Si 3.79 -2.26 -0.81; W 1.45 2.81 -3.21; W 0.82 -1.28 4.36; W -0.82 -3.18 -3.28; Si 3.71 -0.58 -2.75; Si 0.21 4.58 0.94; Si 3.78 1.95 -2.31; Si 1.46 -4.03 -2.28; Si -3.12 0.27 -3.74; W -0.84 1.11 -4.71; W -0.85 4.53 -1.80; Si 3.12 3.01 2.42; Si 1.43 -2.30 -4.22; Si 3.13 -2.12 3.37; Si -0.77 -4.95 -1.15; Si 0.83 3.89 3.34; W -5.30 0.30 -0.31; W -3.14 2.84 -3.23; Si -0.83 -1.46 -5.23; Si -3.75 1.30 3.82; Si -1.47 2.16 4.85; Si -1.47 -0.40 5.31; Si 5.22 -0.26 1.82; Si -0.83 3.69 -4.21; Si -3.10 -2.31 -4.22; W -3.74 -1.26 4.30; Si -5.39 -0.56 -2.73; W 3.71 1.11 -4.74; Si 3.07 2.15 4.84; Si 3.08 -0.41 5.31; Si 1.44 1.95 -5.70; Si -1.47 -4.68 3.81; Si 0.79 -3.85 4.85; W 1.44 -0.60 -6.20; Si 0.79 0.45 6.33; Si 3.71 -1.46 -5.23; W 0.80 3.02 5.81; W -1.48 -2.97 5.80; W -6.07 0.46 2.84; Si -3.11 1.96 -5.71; W -3.09 -0.61 -6.20; W 5.35 -1.25 4.32; Si -0.83 -4.05 -5.72; Si 5.98 0.26 -3.73; Si 1.44 4.53 -5.23; Si 0.79 -2.14 6.82; Si -0.82 0.26 -7.16; W 3.06 -2.98 5.82; W -5.37 1.11 -4.74; Si -0.83 2.81 -6.72; Si -3.75 0.44 6.31; W -1.48 1.28 7.29; Si 1.44 -3.17 -6.72; Si -1.48 3.86 6.79; W 3.06 1.29 7.28; Si -6.01 -0.41 5.29; Si -3.75 -2.13 6.79; Si -1.49 -1.29 7.81; Si -3.10 -3.18 -6.72; Si 3.72 0.26 -7.17; W -0.83 -2.33 -7.69; Si 5.33 0.45 6.31; Si 1.46 1.10 -8.19; Si 3.06 -1.29 7.81; Si 0.79 2.12 8.29; W 1.44 3.66 -7.69; W 5.99 -0.62 -6.20; W 0.79 -4.70 7.27; Si -3.08 1.10 -8.19; W 0.78 -0.43 8.78; W 3.71 -2.33 -7.69; Si 1.40 -1.48 -8.67; Si -5.36 0.26 -7.16; Si 0.79 4.70 7.81; Si -1.48 -3.86 8.29; Si -3.14 -1.49 -8.67; Si -3.75 2.12 8.29; W -0.77 1.95 -9.14; W -3.76 -0.43 8.77; Si -0.81 -4.89 -8.19; Si -0.88 -0.58 -9.55; Si 0.79 -3.03 9.27; Si -0.87 4.50 -8.67; Si -1.48 2.97 9.27; Si -1.51 0.43 9.73; W 3.77 1.95 -9.14; W 1.50 -4.04 -9.14; Si 3.03 0.43 9.73; Si 3.07 2.97 9.27; Si 3.66 -0.58 -9.55; W 5.32 -0.43 8.77; W -1.46 -2.15 10.24; Si 1.58 2.70 -10.17; Si -0.69 -3.29 -10.17; W 1.26 0.19 -10.67; W 3.08 -2.15 10.24; Si -2.96 2.70 -10.17; W 0.81 3.84 10.24; Si 0.75 1.31 10.87; Si -5.43 -0.58 -9.55; W -3.28 0.19 -10.67; Si 0.79 -1.33 11.16; Si 1.97 -2.22 -11.05; Si -6.05 0.43 9.73; Si -2.57 -2.22 -11.05; Si -3.80 1.31 10.87; Si -0.30 3.76 -11.05; Si -3.75 -1.33 11.16; Si -1.15 -0.32 -11.91; W -1.58 2.09 11.69; W 5.80 0.19 -10.67; Si 5.29 1.31 10.87; Si -1.48 4.65 11.16; W 2.96 2.09 11.69; W 0.69 -3.89 11.69; Si 3.39 -0.32 -11.91; Si -5.69 -0.32 -11.91"}, "run_times": ["relaxations with the learned potential PET-MAD, which propose the guest's sites, 3 runs (81 to 144 atoms): 54 to 256 s each on 16 vCPUs (AMD EPYC).", "r²SCAN relaxation, 20 runs (81 to 144 atoms): 54 to 707 s each on 8 vCPUs (AMD EPYC, Intel Xeon).", "r²SCAN single point, with a search for lower electronic states, in the DFT code, 4 runs (81 atoms): 160 to 256 s each on 8 vCPUs (AMD EPYC).", "PBEsol stresses of the perfect crystal, for its lattice, in the DFT code (3 atoms): 22 s on 16 vCPUs (AMD EPYC).", "PBEsol single point, with a search for lower electronic states, in the DFT code, 4 runs (81 atoms): 87 to 190 s each on 8 vCPUs (AMD EPYC).", "RPBE stresses of the perfect crystal, for its lattice, in the DFT code (3 atoms): 25 s on 16 vCPUs (AMD EPYC).", "RPBE single point, with a search for lower electronic states, in the DFT code, 4 runs (81 atoms): 119 to 165 s each on 8 vCPUs (AMD EPYC, Intel Xeon).", "r²SCAN single point, with a search for lower electronic states, in the DFT code, 2 runs (144 atoms): 22 to 30 s each on one H200.", "r²SCAN single point, with a search for lower electronic states, in the DFT code, 6 runs (144 atoms): 218 to 1,154 s each on 16 vCPUs (AMD EPYC, Intel Xeon).", "PBEsol single point, with a search for lower electronic states, in the DFT code, 2 runs (144 atoms): 150 to 338 s each on 16 vCPUs (AMD EPYC, Intel Xeon).", "PBEsol single point, with a search for lower electronic states, in the DFT code, 4 runs (144 to 432 atoms): 15 to 29 s each on one H100.", "RPBE single point, with a search for lower electronic states, in the DFT code, 2 runs (144 atoms): 189 to 334 s each on 16 vCPUs (Intel Xeon).", "RPBE single point, with a search for lower electronic states, in the DFT code, 2 runs (144 atoms): 16 to 23 s each on one H200.", "r²SCAN relaxation (432 atoms): 18 s on one H100.", "r²SCAN single point, with a search for lower electronic states, in the DFT code, 2 runs (432 atoms): 40 to 51 s each on one H100.", "RPBE single point, with a search for lower electronic states, in the DFT code, 2 runs (432 atoms): 25 to 31 s each on one H100."]}